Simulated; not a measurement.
{"material": "amorphous SiO₂/largely crystalline HfO₂ with an oxide layer of 75% Mg and 25% B", "family": "dipole layers between amorphous silica and largely crystalline hafnia", "design": {"dopant": "Mg", "codopant": "B", "share": 25}, "added_cations_1e14_per_cm2": {"B": 1.81, "Mg": 5.44}, "method": "Learned potentials made this structure. NEP89 quenched the two films, and PET-MAD relaxed them, and then, with every mass set to 25 u, melted the middle of the stack at 5000 K, held it at 3200 K for 4.5 ps, cooled it to 1400 K in 9 ps and then to 100 K, and relaxed it. r²SCAN at 500 eV (PAW, Γ point, dipole correction) then relaxed it for up to 12 steps, towards 0.12 eV/Å. Atoms tagged 0 stayed where the potentials put them, and those tagged 2 moved as one body. The undoped stacks' and crystalline oxides' values were calculated beforehand in the DFT code, with the same PAW files. A threshold shift is the vacuum step of a blank, which is the same stack with a layer of HfO₂, less this stack's.", "check_against_measurements": "This method missed its check: for six elements, differences between mean shifts were 0.32 V off, where 0.25 was allowed and predicting no change gives 0.44. That supports a large change's direction, and not its size. The other quantities are unchecked.", "limits": "There is no silicon channel, gate metal or fixed charge, and the layer was put at the interface by hand. The potentials have no explicit long-range electrostatics. PET-MAD's energies favour large dipoles more than r²SCAN's do, so it probably exaggerates differences between layers. The slab's free faces can set its gap. The melt's height is fixed by an assumed volume for each oxide, which the added thickness mostly repeats.", "note": "This is one small glass. Its step scatters from glass to glass by 0.6 to 1.2 V, depending on the layer, so only the mean of many is a prediction. A state's shares are as the DFT code divides it among the atoms, and another division would give other shares.", "zero_of_the_shifts": "The blank only adds HfO₂ to HfO₂, which should shift nothing, yet its vacuum step lies 0.26 ± 0.05 V from that of the stack with no layer, for an unknown cause. So the zero of these shifts is unsure by about that much, and those from the blank were mostly more negative than the measured ones. This layer's mean shift is negative from the blank and positive from the stack with no layer, so the calculation doesn't show which way it moves a threshold.", "threshold_shift_of_all_cells_V": {"mean": -0.248, "standard_error": 0.075, "cells": 127, "mean_from_the_stack_with_no_layer": 0.017}, "r2SCAN": {"vacuum_step_hafnia_less_silica_eV": -1.738, "slab_gap_eV": 3.626, "highest_filled_state_shares": {"O": 0.94, "Si": 0.04, "Hf": 0.0, "B": 0.0, "Mg": 0.01}, "lowest_empty_state_shares": {"O": 0.42, "Si": 0.0, "Hf": 0.58, "B": 0.0, "Mg": 0.0}, "threshold_shift_V": 0.12, "largest_force_left_eV_per_angstrom": 0.054, "dopants": {"B": {"effective_coordination_number": 2.99, "oxygen_bond_angstrom": 1.374, "share_of_its_oxygens_on_Si": 0.17, "share_of_its_oxygens_on_Hf": 0.5}, "Mg": {"effective_coordination_number": 4.31, "oxygen_bond_angstrom": 2.019, "share_of_its_oxygens_on_Si": 0.39, "share_of_its_oxygens_on_Hf": 0.65}}, "Si_O_Si_bridges": 42, "oxygens_on_one_Si": 12, "O_O_bonds": 0}, "structure_from_the_learned_potentials": {"cell_angstrom": [10.5, 10.5, 29.0], "elements": "O O O O O O Si Si O Si Si O Si Si O O O Si O O O O O Si O Si O O O O O O Si O O Si Si Si O Si O O O O Si O O O Si O O Si Si Si O Si O O O Si O Si O O O Si O O O Si O O O Hf O Hf O O Hf O O O O O Hf Hf O O O O O O Hf O Hf O O O O Hf O O O O O O Hf Hf Hf Hf O O Hf O O O Hf Hf O O O Hf O O O Hf Hf Hf O Hf O O O Hf Hf O O Hf O O O O O Hf O B Mg O Mg O O O O Mg Mg O O O Mg Mg B", "tags": "01001011010111000000111110000110010111011001010100001110001000111111111121122112221212221211211211112221111212112222212221212222212112111211211111111111111111111", "positions_angstrom": [[6.141, 8.973, 7.751], [10.205, 3.559, 12.668], [9.391, 1.949, 9.511], [10.166, 5.298, 6.705], [0.957, 7.831, 10.357], [6.963, 2.756, 8.863], [8.336, 3.204, 9.632], [0.314, 7.041, 14.38], [1.742, 6.793, 5.933], [4.934, 8.56, 10.675], [8.683, 5.002, 7.311], [9.051, 0.385, 11.581], [8.549, 3.456, 12.734], [4.525, 8.255, 13.699], [5.403, 3.307, 6.906], [3.148, 7.397, 8.11], [1.824, 9.548, 8.434], [3.17, 6.574, 6.705], [3.683, 3.306, 8.883], [4.172, 9.455, 9.5], [5.876, 0.352, 15.488], [8.356, 2.036, 13.484], [8.99, 7.055, 10.773], [3.334, 3.332, 10.435], [4.308, 7.072, 10.538], [0.199, 6.823, 6.455], [8.494, 9.266, 7.027], [4.538, 7.1, 5.976], [6.724, 8.22, 5.456], [3.703, 2.089, 11.41], [2.141, 3.522, 13.054], [7.877, 6.436, 7.09], [0.592, 8.653, 9.021], [1.702, 3.453, 10.553], [10.077, 9.801, 9.504], [9.046, 0.41, 9.979], [0.003, 7.02, 11.377], [6.915, 9.741, 14.932], [7.638, 0.006, 9.265], [7.445, 7.213, 11.339], [5.854, 8.494, 14.727], [3.407, 5.007, 6.957], [8.854, 4.558, 8.884], [0.721, 5.572, 11.49], [5.357, 8.448, 6.394], [7.819, 4.499, 13.73], [4.016, 9.436, 6.736], [4.511, 2.713, 13.863], [8.147, 7.855, 6.245], [7.968, 3.675, 6.625], [6.979, 1.038, 6.918], [7.304, 10.127, 7.739], [3.247, 2.215, 12.964], [5.128, 5.704, 10.363], [7.663, 10.107, 13.583], [4.506, 4.257, 7.872], [0.11, 7.644, 7.857], [5.345, 5.358, 8.786], [6.559, 8.384, 10.557], [3.329, 9.028, 8.184], [9.567, 7.525, 5.477], [6.842, 2.643, 7.253], [8.046, 3.466, 11.201], [10.253, 0.19, 14.021], [4.621, 8.976, 12.236], [8.928, 0.524, 13.185], [4.182, 4.577, 11.053], [3.355, 8.939, 14.579], [6.606, 5.828, 10.982], [1.04, 4.067, 11.891], [0.069, 7.608, 12.875], [2.601, 0.864, 13.478], [10.278, 3.655, 23.543], [1.352, 9.897, 18.801], [6.951, 9.85, 19.97], [10.276, 10.346, 22.017], [5.027, 9.227, 21.73], [6.939, 5.76, 16.039], [5.059, 9.072, 19.341], [5.026, 6.505, 21.531], [5.027, 3.976, 21.721], [6.775, 3.656, 23.54], [3.218, 4.163, 19.867], [8.526, 9.231, 21.724], [5.183, 3.577, 19.533], [6.776, 5.094, 22.011], [10.279, 6.462, 23.482], [10.274, 1.212, 23.494], [1.283, 1.862, 15.612], [1.526, 9.226, 21.726], [9.827, 3.596, 15.715], [1.736, 3.728, 17.73], [1.526, 7.753, 23.114], [1.93, 1.379, 18.779], [2.688, 2.013, 17.049], [8.527, 3.981, 21.728], [1.718, 8.099, 18.026], [10.141, 9.567, 19.83], [9.474, 6.855, 15.27], [6.206, 1.511, 17.186], [5.034, 1.255, 21.533], [8.526, 6.508, 21.528], [3.274, 8.902, 23.544], [6.869, 4.779, 19.958], [3.242, 9.805, 19.872], [2.813, 6.441, 16.712], [6.928, 5.945, 18.005], [1.526, 2.507, 23.119], [8.323, 8.395, 19.812], [5.026, 7.755, 23.117], [0.154, 10.204, 17.075], [8.226, 4.414, 17.829], [10.279, 5.092, 22.011], [3.277, 6.459, 23.486], [1.531, 6.503, 21.528], [10.275, 8.903, 23.541], [3.276, 10.34, 22.016], [9.665, 8.441, 16.533], [6.776, 6.462, 23.485], [6.777, 8.904, 23.543], [8.528, 1.26, 21.533], [1.261, 3.204, 19.573], [1.528, 3.974, 21.724], [8.893, 7.477, 18.129], [3.278, 3.653, 23.541], [3.278, 5.092, 22.011], [8.526, 7.758, 23.113], [5.028, 2.508, 23.115], [3.279, 1.211, 23.486], [8.541, 3.333, 19.49], [1.523, 1.253, 21.536], [4.106, 8.093, 17.753], [6.522, 7.523, 19.23], [6.777, 10.346, 22.018], [1.608, 10.349, 14.888], [0.857, 8.385, 15.201], [5.457, 10.282, 17.893], [8.527, 2.508, 23.12], [4.477, 2.444, 17.934], [10.245, 4.513, 19.977], [6.781, 1.213, 23.493], [6.772, 2.293, 19.107], [5.162, 5.038, 18.157], [7.956, 3.877, 15.77], [5.87, 3.116, 15.753], [2.855, 7.541, 17.494], [4.46, 9.491, 16.257], [1.267, 5.731, 14.395], [6.709, 6.336, 14.185], [7.984, 9.308, 16.064], [8.036, 1.942, 16.619], [2.842, 0.058, 16.582], [3.576, 3.895, 15.701], [3.319, 4.857, 17.626], [10.005, 1.773, 16.755], [10.014, 2.242, 18.799], [7.484, 7.408, 12.886], [4.549, 6.627, 13.773], [0.93, 3.726, 14.758], [3.148, 5.856, 14.878], [4.674, 3.266, 15.103]]}, "structure_after_r2SCAN": {"cell_angstrom": [10.5, 10.5, 29.0], "elements": "O O O O O O Si Si O Si Si O Si Si O O O Si O O O O O Si O Si O O O O O O Si O O Si Si Si O Si O O O O Si O O O Si O O Si Si Si O Si O O O Si O Si O O O Si O O O Si O O O Hf O Hf O O Hf O O O O O Hf Hf O O O O O O Hf O Hf O O O O Hf O O O O O O Hf Hf Hf Hf O O Hf O O O Hf Hf O O O Hf O O O Hf Hf Hf O Hf O O O Hf Hf O O Hf O O O O O Hf O B Mg O Mg O O O O Mg Mg O O O Mg Mg B", "tags": "01001011010111000000111110000110010111011001010100001110001000111111111121122112221212221211211211112221111212112222212221212222212112111211211111111111111111111", "positions_angstrom": [[6.141, 8.973, 7.751], [10.106, 3.626, 12.688], [9.391, 1.949, 9.511], [10.166, 5.298, 6.705], [0.932, 7.844, 10.369], [6.963, 2.756, 8.863], [8.331, 3.206, 9.627], [0.139, 7.142, 14.386], [1.742, 6.793, 5.933], [4.876, 8.582, 10.7], [8.683, 5.002, 7.311], [8.987, 0.382, 11.575], [8.44, 3.519, 12.73], [4.333, 8.359, 13.699], [5.403, 3.307, 6.906], [3.148, 7.397, 8.11], [1.824, 9.548, 8.434], [3.17, 6.574, 6.705], [3.683, 3.306, 8.883], [4.172, 9.455, 9.5], [5.674, 0.491, 15.474], [8.24, 2.089, 13.443], [8.912, 7.145, 10.774], [3.265, 3.379, 10.422], [4.272, 7.089, 10.54], [0.199, 6.823, 6.455], [8.494, 9.266, 7.027], [4.538, 7.1, 5.976], [6.724, 8.22, 5.456], [3.579, 2.137, 11.42], [2.023, 3.61, 13.038], [7.877, 6.436, 7.09], [0.592, 8.653, 9.021], [1.63, 3.548, 10.528], [10.077, 9.801, 9.504], [9.041, 0.409, 9.975], [-0.081, 7.091, 11.378], [6.703, 9.878, 14.903], [7.638, 0.006, 9.265], [7.38, 7.267, 11.372], [5.659, 8.619, 14.712], [3.407, 5.007, 6.957], [8.854, 4.558, 8.884], [0.576, 5.622, 11.492], [5.357, 8.448, 6.394], [7.673, 4.558, 13.707], [4.016, 9.436, 6.736], [4.333, 2.762, 13.894], [8.147, 7.855, 6.245], [7.968, 3.675, 6.625], [6.979, 1.038, 6.918], [7.304, 10.127, 7.739], [3.091, 2.282, 12.962], [5.097, 5.724, 10.358], [7.436, 10.214, 13.534], [4.506, 4.257, 7.872], [0.11, 7.644, 7.857], [5.345, 5.358, 8.786], [6.496, 8.438, 10.605], [3.329, 9.028, 8.184], [9.567, 7.525, 5.477], [6.842, 2.643, 7.253], [8.004, 3.504, 11.178], [10.038, 0.204, 14.046], [4.478, 9.034, 12.225], [8.755, 0.563, 13.159], [4.137, 4.604, 11.041], [3.162, 9.06, 14.562], [6.557, 5.872, 11.015], [0.935, 4.129, 11.87], [-0.03, 7.701, 12.868], [2.389, 0.958, 13.47], [10.0, 3.849, 23.51], [1.103, 10.04, 18.78], [6.678, 10.04, 19.948], [9.998, 10.539, 21.985], [4.749, 9.421, 21.698], [6.717, 5.914, 16.015], [4.801, 9.237, 19.318], [4.748, 6.699, 21.498], [4.749, 4.17, 21.688], [6.496, 3.85, 23.508], [2.949, 4.352, 19.835], [8.248, 9.424, 21.692], [4.919, 3.758, 19.5], [6.498, 5.288, 21.978], [10.001, 6.655, 23.45], [9.996, 1.406, 23.462], [1.051, 1.972, 15.591], [1.248, 9.42, 21.693], [9.614, 3.712, 15.702], [1.49, 3.861, 17.702], [1.248, 7.947, 23.082], [1.647, 1.529, 18.752], [2.441, 2.142, 17.035], [8.249, 4.174, 21.696], [1.481, 8.236, 18.021], [9.876, 9.76, 19.81], [9.278, 6.97, 15.252], [5.972, 1.67, 17.185], [4.756, 1.448, 21.501], [8.248, 6.702, 21.496], [2.995, 9.095, 23.512], [6.604, 4.963, 19.934], [2.984, 9.977, 19.85], [2.592, 6.592, 16.688], [6.681, 6.12, 17.976], [1.248, 2.7, 23.087], [8.064, 8.594, 19.774], [4.748, 7.948, 23.085], [-0.072, 10.327, 17.049], [7.99, 4.595, 17.818], [10.001, 5.286, 21.979], [2.999, 6.653, 23.454], [1.253, 6.697, 21.496], [9.997, 9.097, 23.509], [2.998, 10.534, 21.984], [9.441, 8.553, 16.503], [6.498, 6.656, 23.453], [6.499, 9.098, 23.511], [8.25, 1.454, 21.501], [0.995, 3.369, 19.54], [1.25, 4.167, 21.692], [8.631, 7.64, 18.105], [3.0, 3.847, 23.509], [2.999, 5.285, 21.979], [8.248, 7.952, 23.08], [4.75, 2.702, 23.083], [3.001, 1.405, 23.453], [8.283, 3.51, 19.476], [1.244, 1.447, 21.504], [3.865, 8.249, 17.744], [6.272, 7.705, 19.21], [6.499, 10.54, 21.986], [1.402, 10.445, 14.886], [0.683, 8.472, 15.223], [5.212, 10.441, 17.875], [8.249, 2.701, 23.087], [4.218, 2.598, 17.921], [9.98, 4.685, 19.951], [6.503, 1.407, 23.461], [6.51, 2.482, 19.093], [4.918, 5.194, 18.113], [7.756, 4.028, 15.777], [5.658, 3.273, 15.763], [2.616, 7.689, 17.474], [4.246, 9.635, 16.242], [1.067, 5.816, 14.398], [6.495, 6.429, 14.148], [7.779, 9.459, 16.033], [7.805, 2.096, 16.64], [2.621, 0.185, 16.588], [3.357, 4.024, 15.672], [3.066, 4.997, 17.598], [9.766, 1.892, 16.743], [9.746, 2.412, 18.788], [7.412, 7.468, 12.918], [4.362, 6.731, 13.783], [0.702, 3.812, 14.707], [2.944, 5.963, 14.869], [4.464, 3.39, 15.102]]}, "run_times": ["melt and quench of 2 cells with the learned potential PET-MAD, 64 runs (161 atoms): 2,740 to 5,607 s each on 4 vCPUs (AMD EPYC, Intel Xeon).", "r²SCAN relaxation, 128 runs (161 atoms): 110 to 922 s each on 16 vCPUs (AMD EPYC, Intel Xeon).", "HSE06 single point, 4 runs (161 atoms): 529 to 701 s each on 16 vCPUs (AMD EPYC, Intel Xeon)."]}